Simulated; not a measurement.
{"formula": "CsRb3Hg2Pb2", "space_group": "Pm", "property": "electric field gradients and quadrupole couplings", "method": {"name": "r²SCAN", "program": "dft", "known_error": "These runs use's own PAW data, which differ from the ground state's."}, "notes": ["The gradients are for atoms at rest. Vzz is the tensor's principal value of largest size. A coupling is the size of eQVzz/h, for the isotope's tabulated quadrupole moment Q (Stone, IAEA, INDC(NDS)-0833, 2021). A site's number counts its element's sites in the structure's order.", "Spin–orbit coupling is left out, which can move the gradients at and beside Hg and Pb. In our tests it moved some heavy elements' by next to nothing, and Bi's in Bi₂Se₃ by over half.", "We haven't compared a gradient at Hg, Pb1 and Pb2 with measurement, so the known error doesn't cover it.", "The remaining notes are on the crystal's structure and ground state.", "Without spin–orbit coupling, the gap in r²SCAN of a compound of Pb, Bi or Po can be far wider than the real one, as it is in PbTe and Bi₂Te₃."], "caution": "Some of these results are doubtful; see the notes after them.", "values": {"sites": {"Cs": {"Vzz_1e21_V_per_m2": -3.29, "asymmetry": 0.15, "isotope": "133Cs", "quadrupole_coupling_size_MHz": 0.273, "highest_NQR_line_MHz": 0.058}, "Rb1": {"Vzz_1e21_V_per_m2": 1.63, "asymmetry": 0.87, "isotope": "87Rb", "quadrupole_coupling_size_MHz": 5.25, "highest_NQR_line_MHz": 2.94}, "Rb2": {"Vzz_1e21_V_per_m2": -1.99, "asymmetry": 0.02, "isotope": "87Rb", "quadrupole_coupling_size_MHz": 6.42, "highest_NQR_line_MHz": 3.21}, "Rb3": {"Vzz_1e21_V_per_m2": 1.39, "asymmetry": 0.99, "isotope": "87Rb", "quadrupole_coupling_size_MHz": 4.5, "highest_NQR_line_MHz": 2.59}, "Hg": {"Vzz_1e21_V_per_m2": -54.6, "asymmetry": 0.36, "Vzz_axis": "towards a neighbouring Pb", "isotope": "201Hg", "quadrupole_coupling_size_MHz": 511, "highest_NQR_line_MHz": 261}, "Pb1": {"Vzz_1e21_V_per_m2": -27.8, "asymmetry": 0.23}, "Pb2": {"Vzz_1e21_V_per_m2": -21.8, "asymmetry": 0.49}}}, "structure": {"cell": {"a": 7.101, "b": 7.13, "c": 7.357, "beta": 107.82}, "sites": [["Cs", "1a", 0, 0, 0], ["Rb", "1a", 0.3387, 0, 0.6661], ["Rb", "1b", 0.0308, 0.5, 0.3273], ["Rb", "1b", 0.6843, 0.5, 0.6567], ["Hg", "2c", 0.5206, 0.2505, 0.1592], ["Pb", "1a", 0.7642, 0, 0.4364], ["Pb", "1b", 0.2582, 0.5, 0.8953]], "relaxed_in": "r²SCAN", "starting_structure": "a calculated one from the Open Quantum Materials Database"}, "ground_state": {"method": "r²SCAN", "program": "dft", "energy_above_hull_meV_per_atom": 10, "magnetic_order": "none"}, "notes_on_the_results": {"notes": ["Where the asymmetry is near 1, Vzz's sign and axis say little."]}, "run_times": {"this_property": ["r²SCAN single point with electric field gradients (8 atoms, 120 k-points): 2.5 min on 4 vCPUs (Intel Xeon)."]}}